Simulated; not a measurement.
{"formula": "CaCo2Ga", "space_group": "Pmma", "property": "Bader charges", "method": {"name": "r²SCAN, with Bader's analysis of the density", "program": "our DFT code", "known_error": "In our tests on over 100 crystals, our DFT code's and VASP's mean charges of an element differed by 0.01 e in the median, and by about 0.3 e at most, in perchlorates, where our DFT code's match a calculation with all the electrons."}, "notes": ["Sites are numbered by element in the order of the structure's list, and are given only where an element's atoms differ by 0.05 e or more.", "A Bader charge is not an oxidation state: in a salt it's usually smaller, and in an alloy it also counts how the atoms share the space.", "Our own script averages the atoms' charges, and gives any maximum of the density on a bond between two like atoms of a non-metal or metalloid to those atoms.", "Electrons between the atoms, as in an electride, count as an atom's unless the density has a maximum there.", "The remaining notes are on the crystal's structure and ground state.", "r²SCAN puts the magnetic metals Cr, Fe and Co too low in energy beside many of their compounds, so one that has been made can seem unstable, most of all where that element is among its competing phases.", "r²SCAN can give a metal moments that are too large, or that the real one lacks, and can choose the wrong order."], "structure": {"cell": {"a": 4.952, "b": 3.931, "c": 6.985}, "sites": [["Ca", "2e", 0.25, 0, 0.3251], ["Co", "2b", 0, 0.5, 0], ["Co", "2e", 0.25, 0, 0.9161], ["Ga", "2f", 0.25, 0.5, 0.6807]], "relaxed_in": "r²SCAN", "starting_structure": "a calculated one from the Alexandria database"}, "values": {"mean_charges_e": {"Ca": 1.33, "Co": -0.32, "Ga": -0.7}, "charges_of_unlike_sites_e": {"Co1": -0.26, "Co2": -0.37}, "mean_basin_volumes_Å3": {"Ca": 13.8, "Co": 14.7, "Ga": 24.9}}, "ground_state": {"method": "r²SCAN", "program": "our DFT code", "energy_above_hull_meV_per_atom": 71, "magnetic_order": "ferromagnetic"}, "run_times": {"this_property": ["Our DFT code, r²SCAN single point with Bader charges (8 atoms, 660 k-points, spin-polarised): 63 s on 16 vCPUs (Intel Xeon)."]}}